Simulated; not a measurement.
{"defect": "a dangling bond on As, backed by one As, one Ga and one In", "passivant": "Se in place of the As", "place": "1.3 Å into the In₀.₅Ga₀.₅As from interface 2, the lower As-terminated (001) face of In₀.₅Ga₀.₅As under Al₂O₃", "stack": "Al₂O₃ on As-terminated In₀.₅Ga₀.₅As(001)", "series": ["one dangling bond's passivants (at H108, a dangling bond on As, backed by one As, one Ga and one In) in a stack of Al₂O₃ on As-terminated In₀.₅Ga₀.₅As(001), by the passivant", "Se in place of the As on the dangling bonds in a stack of Al₂O₃ on As-terminated In₀.₅Ga₀.₅As(001)"], "model": "The clean cell has 247 atoms and is 11.8 × 11.7 Å in the plane. It repeats 20 Å of In₀.₅Ga₀.₅As and 12 Å of amorphous Al₂O₃, with no vacuum. The cell is a periodic stack of 20 Å of In₀.₅Ga₀.₅As(001), at its own r²SCAN lattice in the plane, and 12 Å of amorphous Al₂O₃, of about 3.2 g/cm³. The alloy is ordered, with In and Ga in alternate planes that are normal to the interface. The channel's two faces have 13 As–Al and 4 As–H bonds, and 4 As–As between their own atoms. The film has just enough oxygen to close every shell. The learned potentials NEP89 and PET-MAD melted the film and cooled it over about 110 ps, with restraints that kept the faces' chosen bonds, the layers and a small dipole, and kept it from crystallising. It was chosen from several such quenches for a clean gap and a weak field in the channel, in r²SCAN. r²SCAN made and undid 12 defects in it, to let it settle, and relaxed its atoms and its period. A real interface has many local structures, and this is only one model. Its faces' As was allowed to bond to the film's metal but not to O, which sets a large dipole. Seven As atoms there are threefold. In HSE06 the film's bands, and probably its defects' levels with them, lie 1.7 eV lower against the channel than on a cation-terminated (001) face, and the barrier for electrons is 1.1 eV in place of 2.8. Measured barriers are nearer the latter.", "method": "Plane-wave PAW DFT in our DFT code, with waves that fade out about a cutoff of 510 eV and end at 561, the one k-point (¼, ¼, ¼) and 0.01 eV of Gaussian smearing. The meta-GGA r²SCAN and the screened hybrid HSE06 each relaxed all the atoms, at a fixed lattice. The learned potential PET-MAD, which knows no charge, relaxed 11 starts of the bare defect and 16 with the passivant, and proposed their forms. Rough neutral single points, and then the relaxed states' orbitals, suggested which charges could be stable with the Fermi level between about -1.6 and 1.9 eV on HSE06's scale below. No charge past ±4 was tried, nor past ±2 in a cell that differs from the clean one only by an O atom or an added H. r²SCAN relaxed the likeliest forms, and any that were built by rule, with the charge +1, 0 or −1 when bare and 0, −1 or −2 with the passivant. HSE06 relaxed the lowest of them, and further starts. Each charge's lowest state was then solved again with a free spin and a search for lower electronic states. A charge counts only if it stays at the defect, and its periodic images are removed by this study's own solution of Komsa and Pasquarello's model for layered dielectrics. The single points are only of the charges that HSE06 holds. So small a cell can't show a shallow level. A layer's band edges are calculated apart, in the same functional on a k-mesh, and lined up by the potential at its inner atoms. They are the bulk material's, and lack a thin layer's confinement, though a monolayer's are those of the lone sheet. A crystal's have r²SCAN's shift from spin–orbit coupling, which nothing else has, and a glass's lie in the tails of its bands. No energy has vibrations or temperature.", "known_errors": "Against 10 measured activation energies of H₂'s reaction with dangling bonds and of the H's loss, with zero-point terms, HSE06 was 0.35 eV off on average (16% of their size). That missed our marks, but beat predicting no change between like cases. The others' mean misses were: HISS 0.36 eV (17%), r²SCAN 0.39 eV (18%). At the Si and Ge of a channel, its barriers counted from H₂ in the gas were on average 0.33 eV too low (21%), and its energies to free an H atom 0.48 eV too high (18%). Some of the measured barriers count from H₂ dissolved in the oxide, which could move that first error by 0.1 eV (6%) either way. Those are all in Si, SiGe, SiC or SiO₂, and no other material's, passivant's or step's energy was checked. r²SCAN's anharmonic X–H stretches were on average 2.6% from 12 measured ones, some of them on free surfaces. That failed our check, as it did no better between like cases than predicting no change. Against 10 measured levels of dangling bonds at Si and SiC under SiO₂, HSE06 was 0.58 eV off on average (28% of the gap). That failed our check, as it did no better between like cases than predicting no change. On Si its +1/0 levels were on average 0.31 eV too low (28%), and its 0/−1 levels 0.13 eV too high (12%). On SiC those of a C adatom over a second-layer C, which may not be the measured centre, were 2.01 eV too high (62%). Against 46 measured levels of main-group defects in bulk crystals, placed in the middle of such stacks' channels, HSE06 gave a value for 43, and was 0.13 eV off on average (7% of the gap). That missed our marks, but beat predicting no change between like cases. Against 24 measured levels of transition metals placed likewise, HSE06 was 0.18 eV off on average (13% of the gap). That passed our check. Against 9 measured levels in insulators, which are less surely assigned, HSE06 gave a value for 7, and was 0.54 eV off on average (8% of the insulator's calculated gap), mostly too low. That missed our marks, but beat predicting no change between like cases. Against 36 measured valence offsets at insulators, HSE06 was 0.73 eV off on average (36% of their size), mostly too low. That missed our marks, but beat predicting no change between like cases. HSE06's isotropic hyperfine couplings were a median of 22% from 9 measured ones. That missed our marks, but beat predicting no change between like cases. This stack's HSE06 barrier for holes from In₀.₅Ga₀.₅As into amorphous Al₂O₃, as a mean over its interfaces, is 1.17 eV (44%) over one laboratory's measurement. This stack's HSE06 barrier for electrons from the valence edge of In₀.₅Ga₀.₅As into amorphous Al₂O₃, as a mean over its interfaces, is 1.76 eV (52%) under the median of 2 laboratories' measurements. A 4×4 k-mesh moved r²SCAN's formation energies of seven defects by up to 0.03 eV (about 1%) in a stack on Si that is 12 Å wide, and a Si vacancy's by 0.18 eV (about 5%) in one of 11 Å. The search for forms had one round unless the method says two, and it can miss a lower one, above all in a glass. After one round, a harder search put some charge over 0.1 eV lower in r²SCAN in 18 of 70 random defects, by 0.55 eV on average (19% of those formation energies) and up to 1.3. After two, a third round did so in 8 of 50 others, by 0.47 eV on average (23% of those formation energies) and up to 1.0. A state with fewer than two unpaired electrons had our DFT code's light search for lower electronic states, and its standard one lowered none of 180 such states. In 139 defects, VASP's r²SCAN levels on the same structures differed by 0.02 eV on average (0.8% of the first layer's HSE06 gap). In 73 cases drawn at random, a wider search from another seed found a passivated form over 0.1 eV lower in r²SCAN for 21, by up to 3.44 eV (74% of its binding energy). In 69 cases, VASP's r²SCAN binding energy on the same structures differed by 0.03 eV on average (0.5%).", "notes": ["Where a charge has rebonded, that goes into its binding and reaction energies too.", "At a level outside the gap of In₀.₅Ga₀.₅As, one of the two charges would in time give its carrier to those bands. It stays at the defect here, since this thin cell's gap is wider or its own atoms hold it.", "Bare: In HSE06's charge +1 every held start rebonded, so that the defect left the site at which it was made, or spread into the glass. A level to a charge that stayed includes that rearrangement, which needn't be undone when the carrier returns."], "conventions": "Edges, levels and orbitals count from each functional's own valence edge of In₀.₅Ga₀.₅As, where that layer comes nearest to the bare defect. A built-in field makes that edge vary with depth, which moves any energy that changes the charge. A binding energy is what it takes to remove the passivant, and a reaction energy is negative where passivation gives energy off. A solid element has its r²SCAN structure, with rVV10 for As, a dense k-mesh, and no spin unless it's Cr, Mn, Fe, Co or Ni. An energy at an edge or at mid-gap has the Fermi level there in In₀.₅Ga₀.₅As, and each defect in its lowest held charge. Atoms keep their numbers in the clean stack, added ones follow those, and z runs across the layers. Each near atom is at its periodic image nearest the defect, so a bond may cross the cell's edge. An IAO charge is an atom's charge in our DFT code's intrinsic atomic orbitals.", "band_edges_eV": {"HSE06": {"In₀.₅Ga₀.₅As": {"valence": 0.0, "conduction": 0.52}, "amorphous Al₂O₃": {"valence": -3.58, "conduction": 1.86}}, "HISS": {"In₀.₅Ga₀.₅As": {"valence": 0.0, "conduction": 0.84}, "amorphous Al₂O₃": {"valence": -4.18, "conduction": 2.33}}, "TASK": {"In₀.₅Ga₀.₅As": {"valence": 0.0, "conduction": 0.83}, "amorphous Al₂O₃": {"valence": -3.32, "conduction": 2.8}}, "r²SCAN": {"In₀.₅Ga₀.₅As": {"valence": 0.0, "conduction": 0.19}, "amorphous Al₂O₃": {"valence": -2.95, "conduction": 1.43}}, "G₀W₀ from HSE06, in the bulk crystal, on HSE06's scale, with no like correction to the defect's levels": {"known_error": "G₀W₀'s edges aren't shown to be better than the hybrids'. It has no vertex terms or vibrations, its gap of Si is 1.41 eV, or 26% over the 1.12 measured at room temperature, and a start from r²SCAN made seven crystals' gaps 6 to 15% narrower.", "In₀.₅Ga₀.₅As": {"valence": -0.53, "conduction": 0.14}}}, "reaction_energy_at_mid-gap_eV": {"exchanging atoms with trigonal Se and grey As": {"HSE06": -0.85, "HISS": -0.84, "r²SCAN": -0.78}}, "effect on the gap of In₀.₅Ga₀.₅As": {"bare, it has the charge −1 across the gap, as a fixed charge or an ionised acceptor; with the passivant, it is neutral across the gap": ["HSE06", "r²SCAN"], "bare, it has a deep level in the gap, with a charge that has rebonded; with the passivant, it is neutral across the gap": ["HISS"], "bare, it has the charge −1 across the gap, as a fixed charge or an ionised acceptor; with the passivant, it has a deep level in the gap": ["TASK"]}, "lowest_held_charges_as_the_Fermi_level_rises_through_that_gap": {"bare": {"HSE06": ["−1"], "HISS": ["+1", "−1"], "TASK": ["−1"], "r²SCAN": ["−1"]}, "passivated": {"HSE06": ["0"], "HISS": ["0"], "TASK": ["0", "−2"], "r²SCAN": ["0"]}}, "charge_transition_levels_eV": {"bare": {"+1/0, which are never the lowest together in HSE06": {"HSE06": 0.0, "HISS": 0.05, "TASK": -0.36}, "+1/−1": {"HSE06": -0.08, "HISS": 0.01, "TASK": -0.38}, "0/−1, which are never the lowest together in HSE06": {"HSE06": -0.17, "HISS": -0.04, "TASK": -0.4}}, "passivated": {"0/−1, which are never the lowest together in HSE06": {"HSE06": 0.94, "HISS": 1.0, "TASK": 0.64, "r²SCAN": 0.6}, "0/−2": {"HSE06": 0.82, "HISS": 0.94, "TASK": 0.57, "r²SCAN": 0.55}, "−1/−2, which are never the lowest together in HSE06": {"HSE06": 0.71, "HISS": 0.88, "TASK": 0.5, "r²SCAN": 0.49}}}, "agreement_of_the_functionals": {"all_give_the_reaction_with_the_elements_one_sign": true}, "bare_at_mid-gap_in_HSE06": [{"charge": "−1", "net_spin_moment_mu_B": 0, "atoms": [{"atom": "As8", "bonds_angstrom": {"Ga14": 2.493, "As7": 2.5, "In11": 2.626}, "bond_angles_degrees": [95.3, 101.2, 108.5], "iao_charge": -0.14, "iao_charge_in_the_clean_stack": 0.1}], "largest_move_of_a_host_atom_angstrom": {"within 5 Å": 0.44, "beyond": 0.08}, "included_correction_for_periodic_images_eV": 0.05}], "passivated_in_HSE06": [{"charge": "0", "net_spin_moment_mu_B": 0, "atoms": [{"atom": "Se248", "bonds_angstrom": {"As7": 2.464, "Ga14": 2.603, "In11": 2.698}, "bond_angles_degrees": [98.6, 108.5, 112.2], "iao_charge": -0.08}], "new_bonds_angstrom": {"As7–Se248": 2.46, "In11–Se248": 2.7, "Ga14–Se248": 2.6}, "largest_move_of_a_host_atom_angstrom": {"within 5 Å": 0.1, "beyond": 0.04}, "included_correction_for_periodic_images_eV": 0.0, "near_atoms_angstrom": {"Se248": [0.0, 0.0, 0.0], "As7": [-1.48, -1.97, -0.14], "Ga14": [-1.06, 1.94, 1.38], "In11": [1.99, -1.09, 1.45], "O241": [-0.04, 1.83, -2.95], "O167": [-0.67, -0.84, -3.33], "Al111": [-0.64, -2.42, -2.56], "As23": [-2.38, 0.42, 2.81], "Al233": [-1.39, 0.72, -3.39], "As24": [0.51, -2.44, 3.1], "O156": [1.25, -2.54, -2.83], "O205": [-2.54, 1.87, -2.64], "Ga16": [-0.61, -3.81, 1.46], "In15": [-3.84, -1.01, 1.16], "As1": [3.15, 2.74, -0.18], "Al147": [-1.09, 3.25, -2.45], "Al182": [1.54, 1.53, -3.66]}}, {"charge": "−1", "net_spin_moment_mu_B": 1, "atoms": [{"atom": "Se248", "bonds_angstrom": {"Ga14": 2.445, "In11": 2.606}, "bond_angles_degrees": [107.0], "iao_charge": -0.28}, {"atom": "As1", "bonds_angstrom": {"Al130": 2.446, "Ga10": 2.459, "In9": 2.662}, "bond_angles_degrees": [106.8, 115.4, 131.6], "iao_charge": -0.2, "iao_charge_in_the_clean_stack": -0.43}], "new_bonds_angstrom": {"In11–Se248": 2.61, "Ga14–Se248": 2.45}, "largest_move_of_a_host_atom_angstrom": {"within 5 Å": 1.0, "beyond": 0.32}, "hirshfeld_spins": {"As1": 0.56, "Se248": 0.2}, "hyperfine_couplings_MHz": [{"atom": "As1", "isotope": "As-75", "isotropic": 313.9, "principal_values": [119.4, 126.3, 696.1]}, {"atom": "Se248", "isotope": "Se-77", "isotropic": 266.2, "principal_values": [167.4, 169.9, 461.2]}, {"atom": "As18", "isotope": "As-75", "isotropic": 72.5, "principal_values": [65.0, 66.2, 86.4]}, {"atom": "In9", "isotope": "In-115", "isotropic": -70.7, "principal_values": [-75.3, -69.3, -67.4]}], "included_correction_for_periodic_images_eV": 0.06}, {"charge": "−2", "net_spin_moment_mu_B": 0, "atoms": [{"atom": "Se248", "bonds_angstrom": {"Ga14": 2.388, "In11": 2.577}, "bond_angles_degrees": [105.7], "iao_charge": -0.33}], "new_bonds_angstrom": {"In11–Se248": 2.58, "Ga14–Se248": 2.39}, "largest_move_of_a_host_atom_angstrom": {"within 5 Å": 1.06, "beyond": 0.2}, "localised_orbitals": [{"eV": 0.35, "spin": "both", "filling": 1.0, "share_on_the_near_atoms": 0.66, "largest_shares": {"As1": 0.29, "Se248": 0.21, "As7": 0.09}}], "included_correction_for_periodic_images_eV": 0.2}], "higher_forms_with_the_passivant": {"charge 0": {"r²SCAN": [{"eV_higher": 0.21, "net_spin_moment_mu_B": 0, "new_bonds_angstrom": {"As1–Se248": 2.47, "In11–Se248": 2.76, "Ga14–Se248": 2.75}}]}}, "run_times": ["r²SCAN relaxation in our DFT code, 5 runs (246 to 247 atoms): 157 to 378 s each on 16 vCPUs (AMD EPYC).", "search of the defect's forms with the learned potential PET-MAD, 2 runs (246 atoms): 101 to 114 s each on 16 vCPUs (AMD EPYC, Intel Xeon).", "r²SCAN single point with a search for lower states in our DFT code, 2 runs (246 to 247 atoms): 108 to 114 s each on 32 vCPUs (AMD EPYC).", "r²SCAN rough single points on the proposed forms in our DFT code, 3 runs (246 atoms): 63 to 332 s each on 16 vCPUs (AMD EPYC, Intel Xeon).", "HSE06 relaxation in our DFT code (247 atoms): 280 s on 32 vCPUs (AMD EPYC).", "HSE06 single point with a search for lower states in our DFT code, 3 runs (246 to 247 atoms): 51 to 54 s each on one H200.", "HSE06 relaxation in our DFT code, 2 runs (246 atoms): 22 to 32 s each on one H200.", "HSE06 relaxation in our DFT code, 4 runs (246 atoms): 21 to 41 s each on one H100.", "HSE06 single point with a search for lower states in our DFT code, 4 runs (246 atoms): 58 to 67 s each on one H100.", "HISS single point with a search for lower states in our DFT code, 4 runs (246 to 247 atoms): 68 to 86 s each on one H200.", "TASK single point with a search for lower states in our DFT code, 4 runs (246 to 247 atoms): 102 to 262 s each on 32 vCPUs (AMD EPYC).", "r²SCAN relaxation in our DFT code, 11 runs (246 to 247 atoms): 13 to 32 s each on one H100.", "r²SCAN single point with a search for lower states in our DFT code, 3 runs (246 atoms): 19 to 22 s each on one H100.", "HISS single point with a search for lower states in our DFT code, 3 runs (246 atoms): 71 to 73 s each on one H100.", "TASK single point with a search for lower states in our DFT code, 3 runs (246 atoms): 15 to 22 s each on one H100."]}